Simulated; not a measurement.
{"title": "Diffusion of Si through TaC, by Ta vacancies", "series": ["Guests in TaC, on the Ta site", "Si in conducting carbides, on a metal's site"], "method": "Plane-wave PAW DFT in our DFT code, in a neutral periodic cell of the ideal crystal, of fixed size, at 0 K, with no zero-point energy or spin–orbit coupling. The learned potential PET-OMat-S 1.0 proposed starting structures, and gives none of the values. r²SCAN relaxed them with quicker settings: a 2×2×2 k-mesh, a smearing of 0.2 eV, coarser grids, larger cores for a host's late metals, and plane waves that fade out around 390 eV. r²SCAN's energies are single points at those structures, on a 5×5×5 mesh (interpolated from a coarser one) with that cutoff at 390 eV and a search for lower electronic and magnetic states, and are extrapolated from a smearing of 0.1 eV to none. PBEsol, RPBE and optB86b-vdW gave single points on the coarse mesh, with spin only where r²SCAN has moments and with those structures stretched to each one's own lattice, and take r²SCAN's correction for the mesh. HSE06 did likewise at r²SCAN's lattice, for r²SCAN's lowest form and highest saddle alone, though a hybrid on so coarse a mesh is unreliable in a conductor. Tantalum has 13 valence electrons.", "search": "The potential found 16 forms and tried 88 paths between them. r²SCAN then made 17 relaxations, screened the saddles that could matter by single points, and made 3 climbing-image elastic bands, from bent starts. No saddle's vibrations were calculated. The search allows one vacancy, within 5.7 Å of the guest, and at most one host atom on a wrong site, so it leaves out clusters of vacancies. This is diffusion through the perfect lattice, while in a real film grain boundaries are often much faster.", "definitions": "The migration barrier is the highest saddle of the lowest path found on which the guest can travel without end, over the defect's lowest form. The pair has to travel as a whole, so the vacancy must also get round the guest, or leave it and come back. A binding energy is positive where the two attract. The activation energies are the highest saddle over the lone guest on its site, with and without the cost of making the vacancy, and hold at low temperature while few guests are paired. But where a vacancy costs less than the binding energy, most guests on these sites are paired in equilibrium, so the one with equilibrium vacancies counts from the pair, and equals the migration barrier. Clusters aren't allowed for. A guest that prefers another sort of site has to pay that difference too. A removed host atom goes to a reservoir at either of two limits. Each is where the host meets that pure element (body-centred cubic Ta; diamond) or, if that comes first, where the other element's vacancies cost nothing. Each method has its own limits, which are named as in r²SCAN. These are outer bounds, which ignore antisites, the host's other compounds and any that the guest would form. A relaxation volume is by how much the defect would swell a free crystal, and directions are on the conventional cell's three axes.", "known_errors": "Against measurements, the main method's activation energies with equilibrium vacancies, taken at a pure element's chemical potential or midway between the two and not at these records' narrower limits, were 51% off on average (2.25 eV, and at worst 101% too high, for Mo in MoSi₂) for 10 cases in TiC, ZrC, NbC, NiAl, MoSi₂, TiSi₂, CoSi₂ and TiN, and 9 were too high. That misses our mark for the values. The other functionals erred alike. The cell's size and the search's limits explain a part. The rest, which wasn't tested, is probably that real samples are off stoichiometry, and diffuse by clusters of defects or along boundaries. So diffusion in a real film may be many decades faster. The barrier wasn't checked apart from the other terms. In tests, a final mesh 1.6 times as dense moved 9 barriers by 0.01 eV on average (0.4% of their size, and 0.03 eV at most), and 21 vacancies' formation energies by 0.03 eV on average (1.4% of their size, and 0.13 eV at most). Cells of twice the size moved 14 barriers by 0.09 eV on average (3.0% of their size, and 0.39 eV at most), and 12 vacancies' formation energies by 0.07 eV on average (2.3% of their size, and 0.29 eV at most). VASP in our DFT code's place moved 7 barriers by 0.01 eV on average (0.3% of their size, and 0.02 eV at most), and 4 vacancies' formation energies by 0.01 eV on average (0.3% of their size, and 0.02 eV at most). The search can miss a lower path or form. Of 53 routes that a test searched again, twice as hard and with other potentials, 4 ended with a saddle or a resting form over 0.1 eV lower, and 2 with one that much higher, by up to 23% of the barrier. Binding energies are less sure in proportion. The denser mesh moved 7 of them by 0.03 eV on average (9% of their size, and 0.06 eV at most), and the larger cells moved 10 by 0.04 eV (10%, and 0.14 eV at most).", "doubts": ["Some of these results are doubtful; see the notes after them."], "host": {"name": "TaC", "structure": "rock salt", "space_group": "Fm-3m (225)", "r²SCAN lattice constants, Å": [4.462, 4.462, 4.462], "r²SCAN bulk modulus, GPa": 336, "supercell": "128 sites, at least 12.62 Å from their images", "formation energy, eV per atom": {"r²SCAN": -0.74, "PBEsol": -0.68, "RPBE": -0.65, "optB86b-vdW": -0.7}, "r²SCAN mean Bader charges, e": {"Ta": 2.01, "C": -2.01}, "r²SCAN chemical potentials, in eV from the pure elements'": {"Ta-rich (where C vacancies cost nothing)": {"Ta": -0.85, "C": -0.63}, "C-rich": {"Ta": -1.48, "C": 0.0}}}, "values": {"migration barrier, eV": {"r²SCAN": 4.29, "PBEsol": 4.72, "RPBE": 4.2, "optB86b-vdW": 4.48, "HSE06": 4.49}, "vacancy's formation energy, eV": {"against pure Ta": {"r²SCAN": 3.47, "PBEsol": 4.17, "RPBE": 3.37, "optB86b-vdW": 3.87}, "Ta-rich (where C vacancies cost nothing)": {"r²SCAN": 2.62, "PBEsol": 3.23, "RPBE": 2.48, "optB86b-vdW": 3.07}, "C-rich": {"r²SCAN": 1.99, "PBEsol": 2.81, "RPBE": 2.07, "optB86b-vdW": 2.47}}, "activation energy with equilibrium vacancies, eV": {"Ta-rich (where C vacancies cost nothing)": {"r²SCAN": 6.77, "PBEsol": 7.86, "RPBE": 6.58, "optB86b-vdW": 7.45}, "C-rich": {"r²SCAN": 6.14, "PBEsol": 7.43, "RPBE": 6.16, "optB86b-vdW": 6.85}}, "binding energy of the lowest pair, eV": {"r²SCAN": 0.15, "PBEsol": 0.09, "RPBE": 0.1, "optB86b-vdW": 0.09}, "activation energy at a fixed concentration of vacancies, eV": {"r²SCAN": 4.14, "PBEsol": 4.62, "RPBE": 4.1, "optB86b-vdW": 4.38}, "r²SCAN binding energy of a pair 5.46 Å apart, partly with the quicker settings, eV": -0.11, "the path's highest hop that moves the guest": {"in which": "the guest moves 2.06 Å", "its top over the lowest pair, eV": {"r²SCAN": 1.21, "PBEsol": 1.61, "RPBE": 1.34, "optB86b-vdW": 1.44}}, "directions": "That barrier is for travel in all three dimensions.", "agreement": "r²SCAN, PBEsol, RPBE and optB86b-vdW put the migration barrier from 4.20 to 4.72 eV, a spread of 12% of r²SCAN's value."}, "rates": {"about": "Each is log₁₀ of a rate in s⁻¹, as ν exp(−E/kT) with that functional's energy. ν is 3.2 THz, the frequency in a sine-shaped well of the limiting hop's r²SCAN height, length and mass. That leaves out the entropy and the number of equivalent hops, which can add two or more decades, and an error of 0.1 eV is 0.75 decades at 400 °C.", "one pair's passages over the highest saddle": {"100 °C": {"r²SCAN": -45.5, "PBEsol": -51.2, "RPBE": -44.2, "optB86b-vdW": -47.9}, "400 °C": {"r²SCAN": -19.6, "PBEsol": -22.8, "RPBE": -18.9, "optB86b-vdW": -21.0}, "800 °C": {"r²SCAN": -7.6, "PBEsol": -9.6, "RPBE": -7.2, "optB86b-vdW": -8.5}}}, "the lowest form, in r²SCAN": {"form": "The guest is on a site of Ta, 0.03 Å from its centre. Empty site: Ta (4.4 Å from the guest).", "guest's nearest atoms' distances, Å": {"C": [1.96, 2.09, 2.13, 2.13, 2.15, 2.16]}, "guest's Bader charge, e": 2.57, "guest's Bader volume, Å³": 4.9, "guest's moment, μB": 0.0, "relaxation volume, Å³": -5.5, "atoms around the guest (x y z from it, Å)": "C 1.96 0.01 -0.01; C -2.09 0.01 -0.01; C -0.03 0.01 2.13; C -0.03 -2.13 -0.01; C -0.03 2.15 -0.01; C -0.03 0.01 -2.16; Ta -0.03 -2.22 2.22; Ta -0.03 2.23 2.21; Ta -0.02 -2.21 -2.24; Ta 2.27 0.00 2.19; Ta 2.27 -2.20 -0.01; Ta -0.03 2.23 -2.24; Ta 2.27 2.21 -0.02; Ta -2.27 0.01 2.21; Ta 2.27 0.01 -2.22; Ta -2.27 -2.22 -0.01; Ta -2.27 2.23 -0.01; Ta -2.27 0.01 -2.24"}, "the highest saddle, in r²SCAN": {"on a hop in which": "an atom of Ta moves 3.11 Å", "that atom's nearest atoms' distances, Å": {"C": [1.94, 2.07, 2.15, 2.16], "Si": [2.52]}, "guest's nearest atoms' distances, Å": {"C": [1.86, 1.95, 1.97, 2.39]}, "guest's Bader charge, e": 2.13, "guest's Bader volume, Å³": 6.2, "guest's moment, μB": 0.0, "relaxation volume, Å³": 4.2, "atoms around the guest (x y z from it, Å)": "C 0.21 -0.24 1.84; C 0.20 1.91 -0.31; C -1.93 -0.23 -0.31; C 2.35 -0.31 -0.32; C 0.28 -2.40 -0.32; Ta 1.15 -1.21 -1.88; C -0.05 0.02 -2.78; Ta 0.21 2.07 1.96; Ta -2.09 -0.25 1.95; Ta -2.05 2.02 -0.34; Ta 2.50 -0.25 1.89; Ta 2.46 1.96 -0.40; Ta 0.21 -2.54 1.89; Ta -1.98 -2.48 -0.40; Ta 0.27 2.04 -2.61; Ta -2.07 -0.29 -2.59; C -2.02 1.99 1.91"}, "path": {"about": "Energies here are r²SCAN's with the quicker settings, over form A, which is the lowest with the final ones. These hops can be repeated without end, and each round advances the guest by 1.58 Å along [1 0 -1] on average.", "forms": {"A": {"energy, eV": 0.0, "form": "The guest is on a site of Ta, 0.03 Å from its centre. Empty site: Ta (4.4 Å from the guest)."}, "B": {"energy, eV": 0.4, "form": "The guest is on a site of Ta, 0.55 Å from its centre. Empty site: Ta (2.6 Å from the guest)."}}, "hops": [{"from": "B", "to": "B", "in which": "an atom of Ta moves 3.11 Å", "top, eV": 4.14}, {"from": "B", "to": "B", "in which": "the guest moves 2.06 Å", "top, eV": 1.13}]}, "notes_on_the_results": {"doubts": ["With the final settings another saddle has forces of up to 0.24 eV/Å, so its energy may be a little high."]}, "run_times": ["r²SCAN relaxation of the perfect supercell, in our DFT code (128 atoms): 65 s on 16 vCPUs (AMD EPYC).", "r²SCAN single points at the full cutoff, on the fine mesh with a search for lower electronic states, and on the coarse mesh, in our DFT code, 6 runs (127 to 128 atoms): 639 to 924 s each on 16 vCPUs (AMD EPYC).", "single points in PBEsol, RPBE, optB86b-vdW, in our DFT code, 4 runs (127 to 128 atoms): 100 to 549 s each on 8 vCPUs (AMD EPYC).", "relaxations of a reference crystal or molecule in each functional, in our DFT code, 8 runs (1 to 8 atoms): 4 to 12 s each on 8 vCPUs (AMD EPYC).", "a search for forms and paths with the learned potential PET-OMat-S 1.0, which only proposes structures (127 atoms): 1,483 s on 8 vCPUs (AMD EPYC).", "a stretch of the search for the lowest path, which is many r²SCAN relaxations and elastic bands, in our DFT code (127 atoms): 1,751 s on 16 vCPUs (AMD EPYC).", "single points in HSE06, in our DFT code (127 atoms): 43 s on one H200.", "a search for single sites' forms with the learned potential PET-OMat-S 1.0, which only proposes structures, 2 runs (127 to 128 atoms): 72 to 352 s each on 4 vCPUs (AMD EPYC, Intel Xeon).", "r²SCAN relaxations of one site, in our DFT code, 2 runs (127 to 128 atoms): 83 to 320 s each on 8 vCPUs (AMD EPYC)."]}